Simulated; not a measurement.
{"formula": "VNiSb2", "space_group": "Pnma", "property": "relaxed structure and formation energy", "method": {"name": "r²SCAN", "program": "dft", "known_error": "On magnetic metals in our tests, it missed measured formation enthalpies by 0.08 eV per atom and volumes by 2% on average. Its competing phases and elements may have used any of our builds. Put on one zero, their energies agreed within 0.13 meV per atom in nine of ten, but about one magnetic run in fifty ended in another state."}, "notes": ["The values with spin–orbit coupling rest on a further run, with no atom moved and the spins started along c. All the others leave it out.", "The hull is built from a list of measured and predicted phases of these elements, in the same method. Most of those were relaxed by a learned potential and then loosely by DFT, which in a few left the potential's cell as it was.", "In our tests the cohesive energies of 22 transition metals missed by 0.4 eV per atom on average, and a compound carries its elements' errors in proportion.", "The states at the Fermi level are averaged over about 0.1 eV.", "A label such as Sb1 counts that element's sites, in the structure's order.", "The formation energy is relative to bcc V, ferromagnetic fcc Ni and rhombohedral Sb.", "Our list of phases has no other structure of this formula, so none was compared.", "r²SCAN can give a metal moments that are too large, or that the real one lacks, and can choose the wrong order."], "values": {"formation_energy_eV_per_atom": -0.112, "energy_above_hull_meV_per_atom": 153, "cohesive_energy_eV_per_atom": 3.72, "band_gap_eV": 0.0, "states_at_fermi_level_per_eV_per_atom": 0.43, "unenhanced_sommerfeld_coefficient_mJ_per_K2_per_mol_of_atoms": 1.02, "density_g_per_cm3": 8.0, "volume_Å3_per_atom": 18.32, "magnetic_order": "antiferromagnetic", "kind_of_order_is_decided_in_this_method": true, "net_moment_μB_per_formula_unit": 0.0, "formation_energy_with_spin_orbit_eV_per_atom": -0.109, "band_gap_with_spin_orbit_eV": 0.0, "states_at_fermi_level_with_spin_orbit_per_eV_per_atom": 0.43, "dimensions_of_bonding": 3, "is_polar": false, "nearest_neighbours_Å": {"Ni–Sb": 2.52, "V–Sb": 2.77}, "neighbours": {"V": "7 Sb at 2.77 to 3.00 Å and 3 Ni (1 at 2.80, 1 at 3.02 and 1 at 3.04 Å)", "Ni": "5 Sb (2 at 2.52, 1 at 2.55 and 2 at 2.60 Å) and 3 V (1 at 2.80, 1 at 3.02 and 1 at 3.04 Å)", "Sb1": "2 Ni at 2.52 Å, 4 V (2 at 2.77 and 2 at 2.85 Å) and 3 Sb (2 at 3.14 and 1 at 3.23 Å)", "Sb2": "3 Ni (1 at 2.55 and 2 at 2.60 Å), 3 V (2 at 2.86 and 1 at 3.00 Å) and 1 Sb at 3.23 Å"}, "shortest_distances_of_other_pairs_Å": {"Ni–Ni": 3.46, "V–V": 3.6}, "lowest_mixture_of_other_formulas": [{"formula": "NiSb", "space_group": "P6_3/mmc", "share_of_atoms": 0.5, "formation_energy_eV_per_atom": -0.255, "structure_is_from": "the Materials Project"}, {"formula": "VSb", "space_group": "Cmcm", "share_of_atoms": 0.5, "formation_energy_eV_per_atom": -0.275, "structure_is_from": "the Materials Project"}], "energy_above_that_mixture_meV_per_atom": 153}, "structure": {"cell": {"a": 5.6, "b": 3.936, "c": 13.301}, "sites": [["V", "4c", -0.0025, 0.25, 0.1648], ["Ni", "4c", 0.0178, 0.25, 0.3934], ["Sb", "4c", 0.1638, 0.25, 0.6964], ["Sb", "4c", 0.2234, 0.25, 0.9603]], "relaxed_in": "r²SCAN", "before_relaxation": {"source": "a guess, made by putting other elements into a known structure and scaling its cell", "space_group": "Pnma", "cell": {"a": 5.831, "b": 3.639, "c": 12.957}, "sites": [["V", "4c", 0.009, 0.25, 0.1711], ["Ni", "4c", 0.0213, 0.25, 0.4128], ["Sb", "4c", 0.1472, 0.25, 0.6907], ["Sb", "4c", 0.195, 0.25, 0.9632]]}}, "notes_on_the_results": {"notes": ["DFT reaches this structure both by itself and after a learned potential has taken the relaxation's first steps. No distortion of lower symmetry was looked for, except any that an order of spins or orbitals brings, so the crystal may be unstable against one."]}, "run_times": {"relaxation_and_ground_state": ["The learned potential PET-OMat, first guess at the structure, which DFT may not use (16 atoms): 15 s on 4 vCPUs (AMD EPYC).", "r²SCAN single point, 5 runs (16 atoms): from 33 s (112 k-points, light settings) to 68 s (32 k-points, spin-polarised) on 4 vCPUs (Intel Xeon), summing to 3.6 min.", "r²SCAN single point, 34 runs: from 7 s (16 atoms, 112 k-points, spin-polarised, light settings) to 2.3 min (32 atoms, 56 k-points, spin-polarised, light settings) on 16 vCPUs, summing to 22 min.", "r²SCAN relaxation, 11 runs (16 atoms): from 23 s (64 k-points, 6 steps) to 2.1 min (140 k-points, spin-polarised, 9 steps) on 16 vCPUs (Intel Xeon), summing to 12 min.", "r²SCAN single point with band energies (16 atoms, 300 k-points, bands at 232 k-points, spin-polarised): 1.9 min on 16 vCPUs (Intel Xeon).", "r²SCAN single point with density of states (16 atoms, 72 k-points, 576-point k-mesh for the density of states, spin-polarised): 30 s on 16 vCPUs (Intel Xeon).", "r²SCAN+SOC single point with density of states (16 atoms, 72 k-points, 576-point k-mesh for the density of states): 3.1 min on 16 vCPUs (Intel Xeon).", "Together these used 11 vCPU-hours."]}}